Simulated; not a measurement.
{"film": "amorphous In–Ga–Zn oxide (In:Ga:Zn = 2:3:1)", "defect": "an oxygen vacancy", "method": "Plane-wave PAW DFT in VASP 6.6.1, with the potentials In_d, Ga_d_GW, Zn, O and H, at 450 eV, in a periodic amorphous cell of about 72 metal atoms, made self-consistent at the one k-point (¼, ¼, ¼). Each run begins with a rough one in PBEsol, which in a charged cell gives a BRMIX warning, as it starts from neutral atoms. Every run is a single point at a structure that r²SCAN relaxed in our DFT code, in a cell that a learned potential had quenched. A defect's structure is a minimum from a search about one site. It needn't be the lowest there, nor its charge the stable one. The cell has one defect for about 100 O, and a uniform background cancels any charge. Its O are matched to the perfect film's by the least movement, which also names any vacant site, and a distance from the defect is from the nearest of that site and its H. The O K edge is the absorption of X-rays by one O's 1s electron, in the dipole approximation, as the mean of three polarisations. The cell is made self-consistent, without spin, with a whole 1s electron or half of one taken from that O and from the cell, in the meta-GGA r²SCAN or LAK. With that density held, the empty levels are found at four special k-points. A line's energy is its level, plus the cost in total energy of the whole hole in the same functional, plus one constant for each method, which puts crystalline ZnO's highest peak at 537.6 eV, the median of seven published spectra, which span 1.1 eV. Lines are Gaussians, 1 eV wide at half height, and there are no vibrations or excitations of a second electron. Everything is for 528 to 548 eV. The edge is where the cross-section first reaches 0.25 Mb, the mean energy is weighted by it, and a peak is a maximum that stands out by 3% of the highest. An initial-state shift is the depth of r²SCAN's 1s level with no hole, less the mean in the perfect cell. For that, the levels of the half of the atoms that lie furthest from the defect are aligned with the perfect cell's. The O is the hydroxyl's, or at a vacancy the one within 4 Å whose level the vacancy changes most, up or down. It's compared with the O at the same site of the perfect film. A film's spectrum would be the mean over all its O. In, Ga and Zn count as bonded to O within 2.65, 2.35 and 2.5 Å, and to H within 2.45, 2.2 and 2.25, and H to O within 1.3.", "film's_making": "The film is modelled by 8 cubic, periodic and stoichiometric cells of 174 atoms, with no surface and no hydrogen of their own. A learned potential cooled each from a melt, at 10 K/ps from 1,900 to 700 K, at no pressure. r²SCAN relaxed the cells to zero pressure, though a cube keeps a shear stress of about 1 GPa, and aged them: it put a vacancy (neutral, and +2) or a proton at each O, or a hydride beside each metal atom, relaxed, undid that and relaxed again, and kept any form that was over 0.04 eV lower with no O–O or metal–metal bond. A wider search can still find lower ones. A sputtered or ALD film isn't made so, and its structure may differ.", "known_errors": "At three sites in r²SCAN with a whole hole, a 3×3×3 mesh in place of the four k-points changed the cross-section by 1% on average, and moved the edge and peaks by at most 0.1 eV, though a faint peak can come or go. No larger cell was tried, and no second code has repeated a spectrum.", "lab_check": "Six measured peaks of crystalline β-Ga₂O₃, In₂O₃ and Mg(OH)₂ were compared with our nearest ones. On the scale that we had fixed beforehand, from the highest peaks of ZnO and MgO, r²SCAN's with a whole hole were 1.0 eV off on average, or 30% of the peaks' spacing, which misses our bar of 15%. That matched different peaks of MgO, so after seeing the spectra we set the scale here on ZnO alone. On it the miss is 0.5 eV (15%) with a whole hole in either functional, which is no fresh test. Half a hole does as well on the oxides, but gives no separate first peak in the hydroxide. The heights weren't checked, and we found no measured spectrum of a film like these or of a defect.", "series": "O K edges: oxygen vacancies in amorphous In–Ga–Zn oxide (In:Ga:Zn = 2:3:1)", "cell": {"name": "cell 8, site 137", "atoms_with_no_defect": "In24 Ga36 Zn12 O102", "side_Å": 12.92, "film's_density_g/cm³": 5.81}, "charge": "0", "metals_about_the_vacant_site_in_the_perfect_film": "In2Ga2", "atoms_within_4_Å_of_the_defect_or_described_below,_by_their_numbers_in_this_cell,_xyz_in_Å": "the vacant site: 0.00 0.00 0.00; In 4: -1.53 0.70 0.88; Ga 55: -1.12 -1.36 -0.82; O 112: 1.89 1.02 -0.33; Ga 26: 0.90 1.20 -1.83; O 148: -0.15 -0.31 -2.38; In 9: 2.20 -0.81 0.58; O 136: -2.10 1.96 -0.77; O 78: -2.82 -0.52 -0.90; O 76: 1.17 -2.01 1.96; O 150: 2.13 -1.87 -1.27; O 77: -1.38 -2.75 0.79; O 84: -0.94 2.14 2.25; O 99: 2.60 0.52 2.29; O 108: 0.25 2.96 -1.99; In 1: 1.13 1.92 2.81; O 90: -3.06 -0.36 1.97; O 152: -1.19 -2.99 -1.75; Ga 49: 0.71 -1.22 3.53; Ga 52: -2.36 -2.03 2.22; Ga 44: -1.21 3.55 -0.95; O 123: 1.76 3.24 1.26; O 133: 2.09 0.92 -3.25", "about_this_form": ["In r²SCAN this form's highest filled level lies 0.3 to 0.7 eV under the conduction edge. "], "O": "atom 148", "is": "the most changed O within 4 Å", "neighbours_(and_how_many_O_each_metal_has)": "Ga at 1.91 Å (4 O), Ga at 2.12 Å (4 O), In at 2.15 Å (5 O), In at 2.57 Å (6 O)", "from_the_defect_Å": 2.4, "in_the_perfect_film": "Ga at 2.01 Å (5 O), Ga at 2.03 Å (5 O), In at 2.10 Å (5 O), In at 2.39 Å (6 O)", "moved_from_there_Å": 0.21, "initial-state_shift_in_r²SCAN_eV": 0.74, "of_which_the_change_from_the_perfect_film_eV": 0.28, "absorption_in_the_perfect_film": {"cross-section_in_Mb_at_every_0.5_eV_from_528_eV": {"r²SCAN, whole hole": "0.00 0.00 0.00 0.00 0.00 0.01 0.03 0.09 0.24 0.51 0.76 1.00 1.20 1.14 0.85 0.64 0.65 0.73 0.72 0.73 0.72 0.63 0.55 0.58 0.65 0.61 0.51 0.44 0.39 0.32 0.32 0.34 0.33 0.32 0.34 0.40 0.41 0.34 0.30 0.32 0.37", "r²SCAN, half a hole": "0.00 0.00 0.00 0.00 0.00 0.02 0.06 0.15 0.30 0.49 0.66 0.88 1.19 1.33 1.00 0.74 0.79 0.84 0.83 0.91 0.93 0.79 0.69 0.77 0.83 0.78 0.68 0.57 0.45 0.41 0.42 0.40 0.37 0.36 0.42 0.46 0.41 0.36 0.37 0.40 0.39", "LAK, whole hole": "0.00 0.00 0.00 0.00 0.00 0.01 0.04 0.10 0.25 0.52 0.77 1.01 1.19 1.09 0.80 0.61 0.63 0.71 0.70 0.71 0.68 0.59 0.52 0.54 0.62 0.59 0.50 0.43 0.38 0.32 0.31 0.33 0.32 0.31 0.33 0.38 0.39 0.33 0.29 0.31 0.36"}, "peaks_in_eV_(and_Mb)": {"r²SCAN, whole hole": "534.1 (1.21), 536.6 (0.74), 540.0 (0.66), 545.8 (0.42)", "r²SCAN, half a hole": "534.4 (1.34), 537.8 (0.95), 540.0 (0.83), 545.4 (0.46)", "LAK, whole hole": "534.1 (1.19), 536.6 (0.71), 540.1 (0.63), 545.8 (0.40)"}, "edge_eV": {"r²SCAN, whole hole": 532.02, "r²SCAN, half a hole": 531.85, "LAK, whole hole": 531.99}, "mean_energy_eV": {"r²SCAN, whole hole": 538.41, "r²SCAN, half a hole": 538.6, "LAK, whole hole": 538.37}}, "absorption_with_the_defect": {"cross-section_in_Mb_at_every_0.5_eV_from_528_eV": {"r²SCAN, whole hole": "0.00 0.00 0.00 0.00 0.00 0.01 0.08 0.22 0.35 0.70 1.13 1.21 0.92 0.69 0.68 0.67 0.72 0.85 0.89 0.79 0.65 0.66 0.69 0.59 0.49 0.44 0.40 0.36 0.31 0.30 0.32 0.33 0.33 0.31 0.30 0.29 0.29 0.28 0.28 0.29 0.32", "r²SCAN, half a hole": "0.00 0.00 0.00 0.00 0.01 0.05 0.14 0.24 0.45 0.79 1.04 1.08 0.96 0.91 0.87 0.79 0.86 1.00 1.04 0.91 0.86 0.93 0.88 0.76 0.67 0.60 0.53 0.42 0.37 0.38 0.40 0.39 0.37 0.35 0.35 0.33 0.31 0.31 0.31 0.33 0.37", "LAK, whole hole": "0.00 0.00 0.00 0.00 0.00 0.02 0.10 0.24 0.36 0.72 1.14 1.17 0.85 0.67 0.67 0.65 0.70 0.82 0.85 0.74 0.61 0.63 0.67 0.57 0.47 0.43 0.40 0.36 0.31 0.29 0.30 0.32 0.32 0.31 0.29 0.28 0.28 0.27 0.27 0.29 0.32"}, "peaks_in_eV_(and_Mb)": {"r²SCAN, whole hole": "533.3 (1.24), 536.9 (0.90), 538.8 (0.70)", "r²SCAN, half a hole": "533.3 (1.09), 536.9 (1.05), 538.5 (0.93)", "LAK, whole hole": "533.3 (1.22), 536.8 (0.86), 538.9 (0.67)"}, "edge_eV": {"r²SCAN, whole hole": 531.63, "r²SCAN, half a hole": 531.53, "LAK, whole hole": 531.55}, "mean_energy_eV": {"r²SCAN, whole hole": 537.97, "r²SCAN, half a hole": 538.08, "LAK, whole hole": 537.94}}, "change_from_the_perfect_film_eV": {"edge": {"r²SCAN, whole hole": -0.39, "r²SCAN, half a hole": -0.32, "LAK, whole hole": -0.44}, "mean energy": {"r²SCAN, whole hole": -0.44, "r²SCAN, half a hole": -0.52, "LAK, whole hole": -0.44}}, "run_times": ["r²SCAN ground state, with core levels and field gradients, in VASP, 2 runs (173 to 174 atoms): 607 to 685 s each on 16 vCPUs (Intel Xeon).", "r²SCAN single point with a core hole, and its absorption at that density, in VASP, 2 runs (173 to 174 atoms): 2,316 to 2,441 s each on 16 vCPUs (AMD EPYC).", "r²SCAN single point with half a core hole, and its absorption at that density, in VASP, 2 runs (173 to 174 atoms): 2,686 to 3,071 s each on 16 vCPUs (AMD EPYC).", "LAK single point with a core hole, and its absorption at that density, in VASP, 2 runs (173 to 174 atoms): 2,249 to 2,709 s each on 16 vCPUs (Intel Xeon).", "LAK ground state, with core levels and field gradients, in VASP, 2 runs (173 to 174 atoms): 746 to 766 s each on 16 vCPUs (AMD EPYC, Intel Xeon)."]}